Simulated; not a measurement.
{"formula": "Ir5Zn2SiB2", "space_group": "P4/mbm", "property": "electric field gradients and quadrupole couplings", "method": {"name": "r²SCAN", "program": "dft", "known_error": "These runs use's own PAW data, which differ from the ground state's."}, "notes": ["The gradients are for atoms at rest. Vzz is the tensor's principal value of largest size. A coupling is the size of eQVzz/h, for the isotope's tabulated quadrupole moment Q (Stone, IAEA, INDC(NDS)-0833, 2021). A site's number counts its element's sites in the structure's order.", "Spin–orbit coupling is left out, which can move the gradients at and beside Ir. In our tests it moved some heavy elements' by next to nothing, and Bi's in Bi₂Se₃ by over half."], "caution": "Some of these results are doubtful; see the notes after them.", "structure": {"cell": {"a": 9.312, "c": 2.857}, "sites": [["Ir", "2c", 0, 0.5, 0.5], ["Ir", "8j", 0.0794, 0.2053, 0.5], ["Zn", "4g", 0.1739, 0.6739, 0], ["Si", "2a", 0, 0, 0], ["B", "4g", 0.3729, 0.8729, 0]], "relaxed_in": "r²SCAN", "starting_structure": "a calculated one from the Alexandria database"}, "values": {"sites": {"Ir1": {"Vzz_1e21_V_per_m2": 9.21, "asymmetry": 0.05, "Vzz_axis": "at right angles to c", "isotope": "191Ir", "quadrupole_coupling_size_MHz": 182, "highest_NQR_line_MHz": 90.9}, "Ir2": {"Vzz_1e21_V_per_m2": 6.59, "asymmetry": 0.16, "Vzz_axis": "at right angles to c", "isotope": "191Ir", "quadrupole_coupling_size_MHz": 130, "highest_NQR_line_MHz": 65.3}, "Zn": {"Vzz_1e21_V_per_m2": 3.25, "asymmetry": 0.52, "isotope": "67Zn", "quadrupole_coupling_size_MHz": 9.58, "highest_NQR_line_MHz": 2.74}, "Si": {"Vzz_1e21_V_per_m2": 3.38, "asymmetry": 0.0}, "B": {"Vzz_1e21_V_per_m2": 0.29, "asymmetry": 0.59, "isotope": "11B", "quadrupole_coupling_size_MHz": 0.28, "highest_NQR_line_MHz": 0.148}}}, "ground_state": {"method": "r²SCAN", "program": "dft", "energy_above_hull_meV_per_atom": 18, "magnetic_order": "none"}, "notes_on_the_results": {"notes": ["At Ir1, a coarser mesh of k-points changes the gradient by 5%.", "At Ir2, a coarser mesh of k-points changes the gradient by 11%.", "By Löwdin's projections in the DFT code, Ir1's d orbitals hold 8.04 electrons, and dxy + dx²−y² − (dxz + dyz)/2 − dz² is −0.42, with z along the axis of Vzz; Ir2's d orbitals hold 8.11 electrons, and dxy + dx²−y² − (dxz + dyz)/2 − dz² is −0.31, with z along the axis of Vzz. These counts move charge from anions to cations, so they compare only between sites with like neighbours, and to about 0.03 electron. A positive imbalance makes Vzz more positive, but uneven p orbitals, which aren't counted, often outweigh it.", "The gradient at Ir1 and Ir2 is less sure than the known error says.", "At Zn, Si and B, a coarser mesh of k-points may change the gradient by up to a quarter, or by 0.04 × 10²¹ V/m² where it is small."]}, "run_times": {"this_property": ["r²SCAN single point with electric field gradients (20 atoms, 750 k-points): 54 s on 4 vCPUs (Intel Xeon).", "r²SCAN single point with electric field gradients on a coarser k-mesh as a check (20 atoms, 352 k-points): 36 s on 4 vCPUs (Intel Xeon).", "r²SCAN single point (20 atoms, 352 k-points): 11 s on 16 vCPUs (AMD EPYC).", "Together these used 8.9 vCPU-minutes."]}}